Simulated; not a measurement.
{"formula": "Ba4YNp3O12", "space_group": "C2/m", "property": "magnetic ground state among collinear orders", "method": {"name": "r²SCAN+U (U = 1 eV on Np)", "program": "dft", "known_error": "Our tests don't give its error for the magnetic order of a compound of Np or Pu, and it can choose the wrong order, or give one to a crystal that really has none."}, "notes": ["The moments are spins alone, and a site's is that within a sphere whose radius is about 0.4 of its atom's shortest bond.", "A label such as Np2 counts that element's sites, in the structure's order.", "The values with spin–orbit coupling rest on a further run, with no atom moved and the spins started along c. All the others leave it out. A small change in an actinide's spin doesn't show that the coupling matters little.", "The moments on neptunium are the spins alone, without the orbital moment, which opposes the spin and is usually as large or larger. The real moments on neptunium, and their order, may be quite different, or they may vanish.", "With spin–orbit coupling a gap in r²SCAN+U is usually too narrow, so it needn't be nearer the real one than the gap without.", "With a U, an order of the f orbitals can distort a crystal far more than it really does."], "caution": "Some of these results are doubtful; see the notes after them.", "structure": {"cell": {"a": 8.696, "b": 12.462, "c": 7.591, "beta": 124.82}, "sites": [["Ba", "2a", 0, 0, 0], ["Ba", "2b", 0, 0.5, 0], ["Ba", "4f", 0.25, 0.25, 0.5], ["Y", "2c", 0, 0, 0.5], ["Np", "2d", 0, 0.5, 0.5], ["Np", "4e", 0.25, 0.25, 0], ["O", "4g", 0, 0.2148, 0], ["O", "4i", 0.2289, 0, 0.434], ["O", "8j", 0.0848, 0.3775, 0.7418], ["O", "8j", 0.1611, 0.1279, 0.7496]], "relaxed_in": "r²SCAN+U (U = 1 eV on Np)", "starting_structure": "a calculated one from the Alexandria database"}, "values": {"magnetic_order": "antiferromagnetic", "kind_of_order_is_decided_in_this_method": true, "net_moment_μB_per_formula_unit": 0.0, "site_moments_μB": {"Np2": [2.56, -2.56], "Np1": [1.84, -1.84], "O3": [0.04, -0.04], "O2": [0.06, -0.06]}, "with_spin_orbit": {"sizes_of_spin_moments_μB": {"Np": {"from": 1.72, "to": 2.42}}}, "without_it_on_the_same_k_points": {"sizes_of_spin_moments_μB": {"Np": {"from": 1.84, "to": 2.56}}}, "list_of_orders": [{"order": "the ground state's order (spins opposed in all of the Np2–Np2 pairs at 4.35 Å, none of the Np1–Np2 pairs at 4.41 Å and none of the Np2–Np2 pairs at 6.23 Å)", "energy_meV_per_magnetic_atom": -1.0}, {"order": "parallel spins", "energy_meV_per_magnetic_atom": 0}, {"order": "spins opposed in all of the Np2–Np2 pairs at 4.35 Å, half of the Np1–Np2 pairs at 4.41 Å and half of the Np2–Np2 pairs at 6.23 Å", "energy_meV_per_magnetic_atom": 0.2}, {"order": "spins opposed in all of the Np2–Np2 pairs at 4.35 Å, all of the Np1–Np2 pairs at 4.41 Å and none of the Np2–Np2 pairs at 6.23 Å", "energy_meV_per_magnetic_atom": 1.4}]}, "ground_state": {"method": "r²SCAN+U", "program": "dft", "energy_above_hull_meV_per_atom": 22}, "notes_on_the_results": {"notes": ["By their coarse meshes of k-points, the list's energies can be several meV off.", "The crystal's relaxation began in space group Im-3m with 20 atoms in the primitive cell, and didn't keep that symmetry.", "Spins are opposed in all of the Np2–Np2 pairs at 4.35 Å and in none of the Np1–Np2 pairs at 4.41 Å. The pairs that O bridges at over 140° are Np–O–Np at 4.35 Å (157°), all opposed; and Np–O–Np at 4.41 Å (164°), all parallel.", "This is the lowest state found from 13 collinear starts. The list's distances and energies, per Np, are from rougher runs with fewer k-points, on the structure relaxed from parallel spins. With the full k-points, and relaxed only where that promised a gain, this state lies 1.0 meV per Np below parallel spins. Relaxing this order promised next to no gain, so its structure is the one to which the parallel start relaxed. The list leaves out further states, from +0.3 up.", "The electrons with a U may settle in several states, and this is the lowest that a search found in this cell. The orbitals with a U have less symmetry than the starting structure, and the atoms were free to follow.", "The ground state's band edges weren't searched for again with spin–orbit coupling, so its gap with that may be too wide."]}}